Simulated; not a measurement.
{"formula": "CsInS2", "space_group": "C2/c", "property": "band gap", "method": {"name": "HSE06, without phonons or spin–orbit coupling, but for the values that name the coupling", "program": "dft", "known_error": "In our tests on 150 semiconductors to which it gave 1 to 4 eV, HSE06 missed the measured gap by 0.3 eV on average, and was up to about 1 eV too narrow in ionic ones."}, "caution": "The crystal's structure or ground state is in some doubt; see the notes after the results.", "structure": {"cell": {"a": 11.171, "b": 11.171, "c": 16.389, "beta": 99.84}, "sites": [["Cs", "8f", 0.036, 0.1875, 0.3925], ["Cs", "8f", 0.2143, 0.4379, 0.1072], ["In", "8f", 0.103, 0.1881, 0.665], ["In", "8f", 0.1455, 0.4365, 0.8352], ["S", "4e", 0, 0.4291, 0.25], ["S", "4e", 0, 0.9462, 0.25], ["S", "8f", 0.0446, 0.3123, 0.9286], ["S", "8f", 0.2058, 0.0625, 0.573], ["S", "8f", 0.2414, 0.1877, 0.2498]], "relaxed_in": "r²SCAN+rVV10", "starting_structure": "a calculated one from the Materials Project"}, "values": {"band_gap_eV": 3.36, "gap_type": "direct", "valence_top_at": "Γ", "conduction_bottom_at": "Γ", "least_direct_gap_eV": 3.36, "band_gap_with_spin_orbit_eV": 3.33}, "ground_state": {"method": "r²SCAN+rVV10", "program": "dft", "energy_above_hull_meV_per_atom": 0, "band_gap_eV": 2.77, "magnetic_order": "none"}, "notes_on_the_results": {"notes": ["The gap with spin–orbit coupling is HSE06's, less the 0.03 eV that the coupling takes from the gap in r²SCAN on this structure.", "The remaining notes are on the crystal's structure and ground state.", "Only estimates put some other structures of this formula higher, so one may still be lower. They rest partly on a stored DFT result in the DFT code's r²SCAN+rVV10, and partly on a structure that a learned potential relaxed, and DFT didn't."]}, "run_times": {"this_property": ["HSE06 single point with band energies (32 atoms, 9 k-points, bands at 5 k-points): 38 s on 32 vCPUs (AMD EPYC).", "r²SCAN single point (32 atoms, 12 k-points): 23 s on 4 vCPUs (AMD EPYC).", "r²SCAN single point (32 atoms, 48 k-points): 13 s on 16 vCPUs (AMD EPYC).", "r²SCAN single point with band energies, 5 runs (32 atoms, 12 k-points): from 10 s (bands at 6 k-points) to 23 s (bands at 41 k-points) on 16 vCPUs (AMD EPYC), summing to 77 s.", "r²SCAN+SOC single point with band energies (32 atoms, 12 k-points, with a search for the band edges over many further k-points): 35 s on 16 vCPUs (AMD EPYC).", "Together these used 55 vCPU-minutes.", "Of these, the runs added for a study of the band edges with spin–orbit coupling (methods run: r²SCAN, r²SCAN+SOC) used 35 vCPU-minutes.", "A calculation may also rest on runs that weren't added for it."]}}